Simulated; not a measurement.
{"formula": "Cs4AuSF", "space_group": "I4mm", "property": "spin–orbit splittings at the band edges", "method": {"name": "r²SCAN with spin–orbit coupling", "program": "our DFT code", "known_error": "In our tests on 11 semiconductors with no atom heavier than tellurium, r²SCAN's split-off energies were typically 5% under the measured ones (in Carrier and Wei, arXiv:cond-mat/0403409), while its gaps are usually too narrow, and its spin splittings have had only one test against measurement (Sakano et al., arXiv:1205.3005)."}, "notes": ["The bands, and so the gap, were made self-consistent with spin–orbit coupling, with no atom moved.", "Coordinates of k are in the reciprocal axes of the conventional cell.", "The remaining notes are on the crystal's structure and ground state.", "In our tests on compounds of Rh, Ir, Pd, Pt or Au with oxygen or a halogen, the gap in r²SCAN+rVV10 was typically 30 to 50% narrower than HSE06's, which may itself be too wide."], "structure": {"cell": {"a": 5.408, "c": 18.303}, "sites": [["Cs", "2a", 0, 0, 0], ["Cs", "2a", 0, 0, 0.3542], ["Cs", "4b", 0, 0.5, 0.1606], ["Au", "2a", 0, 0, 0.807], ["S", "2a", 0, 0, 0.5389], ["F", "2a", 0, 0, 0.1965]], "relaxed_in": "r²SCAN+rVV10", "starting_structure": "a calculated one from the Alexandria database"}, "values": {"r²SCAN_gap_without_the_coupling_eV": 1.88, "r²SCAN_gap_with_the_coupling_eV": 1.8, "valence_top_at": "near k = (0.46, 0.46, 0)", "conduction_bottom_at": "near k = (0.52, 0, 0.02)", "valence_spin_splitting_meV": 7, "valence_spin_splitting_coefficient_α_eV_Å": 0.05, "conduction_spin_splitting_meV": 16, "conduction_spin_splitting_coefficient_α_eV_Å": 0.27}, "ground_state": {"method": "r²SCAN+rVV10", "program": "our DFT code", "energy_above_hull_meV_per_atom": 50, "magnetic_order": "none"}, "repeats": [{"of": "a study of the band edges with spin–orbit coupling", "report": ["VASP calculated the crystal again in r²SCAN with spin–orbit coupling, self-consistently and with no atom moved. VASP's levels were taken at the k-points of our DFT code's edges. The bands without the coupling are our DFT code's, and so is the finding of which levels have opposed spins.", "Band gap with the coupling: 1.85 eV, indirect, from a point near k = (0.46, 0.46, 0) to a point near k = (0.52, 0, 0.02). At the conduction edge's k-point the direct gap is only 84 meV wider. Here k is in the reciprocal axes of the conventional cell.", "Without the coupling, the valence edge at the zone-boundary point k = (0.5, 0.5, 0) has three levels within 143 meV. With it, the second pair of levels there lies 119 meV lower than the first, and the third 145 meV lower. The closest fit to one threefold level has a split-off energy of 14 meV. That doesn't count as a value, since unrelated levels can fit so small an energy by chance.", "Without the coupling, the conduction edge isn't a threefold level that lies clear of the other bands, so it gets no split-off energy.", "Spins at the valence edge: the band's two branches lie 7.0 meV apart. The edge lies 0.069 Å⁻¹ from the zone-boundary point k = (0.5, 0.5, 0), where time reversal makes them meet, and 3.1 meV higher than the band there. Near that point they part by 2αk, with a linear coefficient α of 0.05 eV Å along [1 1 0], under 0.05 along [1 −1 0], and next to nothing at right angles to both.", "Spins at the conduction edge: the band's two branches lie 11 meV apart. The edge lies 0.166 Å⁻¹ from the zone-boundary point k = (0.5, 0, 0.5), where time reversal makes them meet, and 4.2 meV lower than the band there. Near that point they part by 2αk, with a linear coefficient α of 0.21 eV Å along [1 0 0] and next to nothing across it. The edge was found in a direction in which α is under 0.05 eV Å."]}], "notes_on_the_results": {"notes": ["Without the coupling, the valence edge at the zone-boundary point k = (0.5, 0.5, 0) has three levels within 143 meV. With it, the second pair of levels there lies 119 meV lower than the first, and the third 145 meV lower. The closest fit to one threefold level has a split-off energy of 15 meV. That doesn't count as a value, since unrelated levels can fit so small an energy by chance.", "Without the coupling, the conduction edge isn't a threefold level that lies clear of the other bands, so it gets no split-off energy.", "Spins at the valence edge: the band's two branches lie 6.9 meV apart. The edge lies 0.069 Å⁻¹ from the zone-boundary point k = (0.5, 0.5, 0), where time reversal makes them meet, and 3.0 meV higher than the band there. Near that point they part by 2αk, with a linear coefficient α of 0.05 eV Å along [1 1 0], under 0.05 along [1 −1 0], and next to nothing at right angles to both. The spins circle round the point at right angles to k, in Rashba's pattern. Their component along any one axis makes up at most 70% of their squared length, with each direction of k weighted by its splitting squared. The points that are equivalent to it, or nearly, have other axes, and over them all the share is 50%. Rashba's pattern makes up 96% of the spins' squared length, with the same weights.", "Spins at the conduction edge: the band's two branches lie 16 meV apart. The edge lies 0.166 Å⁻¹ from the zone-boundary point k = (0.5, 0, 0.5), where time reversal makes them meet, and 6.5 meV lower than the band there. Near that point they part by 2αk, with a linear coefficient α of 0.27 eV Å roughly along [1 0 0] and next to nothing across it. The edge's offset is partly in a direction with less splitting, and parts the levels only as 0.033 Å⁻¹ would at the largest α. The spins keep mostly to one axis, along [0 1 0]. Their component along it makes up 99% of their squared length, with each direction of k weighted by its splitting squared. The points that are equivalent to it, or nearly, have other axes, and over them all the share is 50%. Rashba's pattern makes up 49% of the spins' squared length, with the same weights."]}, "run_times": {"this_property": ["Our DFT code, r²SCAN single point, 2 runs (7 atoms): 10 s (36 k-points) and 16 s (147 k-points) on 4 vCPUs (Intel Xeon).", "Our DFT code, r²SCAN single point with band energies, 3 runs (7 atoms, 36 k-points): from 12 s (bands at 11 k-points) to 22 s (bands at 51 k-points) on 4 vCPUs (Intel Xeon), summing to 52 s.", "Our DFT code, r²SCAN+SOC single point with band energies (7 atoms, 36 k-points, with a search for the band edges over many further k-points): 28 s on 16 vCPUs (Intel Xeon).", "Together these used 13 vCPU-minutes."]}}